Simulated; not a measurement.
{"formula": "AuNb(PO4)2", "space_group": "C2/m", "property": "electronic permittivity and Born charges", "method": {"name": "HSE06 perturbation theory, with the ions held, on the structure from r²SCAN", "program": "dft", "known_error": "In our tests of HSE06 on 19 crystals without moments, the electronic permittivity was typically 2% from the measured one, and at worst 35% too low."}, "notes": ["The indices and the reflectance, at normal incidence, hold well below the gap and above the vibrations, and the polarisability is by Clausius and Mossotti's relation. A single permittivity is a mean over directions, and the single index and the reflectance follow from the mean electronic permittivity. The principal indices are listed lowest first, and the birefringence is their spread.", "Tensors have x along a and y in the plane of a and b, and a Born tensor is that of the atom at its site's listed position, with a row for each direction of the field. An element's sites are numbered in the structure's order.", "The values leave out spin–orbit coupling.", "The remaining notes are on the crystal's structure and ground state.", "In our tests on compounds of Rh, Ir, Pd, Pt or Au with oxygen or a halogen, the gap in r²SCAN was typically 30 to 50% narrower than HSE06's, which may itself be too wide.", "With spin–orbit coupling a gap in r²SCAN is usually too narrow, so it needn't be nearer the real one than the gap without."], "caution": "Some of these results are doubtful; see the notes after them.", "structure": {"cell": {"a": 8.915, "b": 5.263, "c": 8.488, "beta": 103.99}, "sites": [["Au", "2a", 0, 0, 0], ["Nb", "2c", 0, 0, 0.5], ["P", "4i", 0.2963, 0, 0.2965], ["O", "4i", 0.1764, 0, 0.4017], ["O", "4i", 0.2245, 0, 0.118], ["O", "8j", 0.0998, 0.2649, 0.6534]], "relaxed_in": "r²SCAN", "starting_structure": "a calculated one from the Alexandria database"}, "values": {"electronic_permittivity": 3.06, "refractive_index": 1.75, "principal_refractive_indices": [1.704, 1.739, 1.801], "birefringence": 0.097, "reflectance_below_the_gap": 0.074, "electronic_polarisability_Å3_per_formula_unit": 18.8, "electronic_permittivity_tensor": [[3.17, 0, 0.14], [0, 3.02, 0], [0.14, 0, 2.98]], "born_charges_e": [{"site": "Au", "mean": 0.83, "tensor": [[1.37, 0, 0.63], [0, 0.11, 0], [0.93, 0, 1.02]]}, {"site": "Nb", "mean": 6.98, "tensor": [[7.71, 0, 1.12], [0, 7.63, 0], [-0.63, 0, 5.59]]}, {"site": "P", "mean": 4.86, "tensor": [[5.14, 0, 0.24], [0, 5.1, 0], [0.43, 0, 4.35]]}, {"site": "O1", "mean": -2.37, "tensor": [[-4.3, 0, 1.57], [0, -1.13, 0], [1.24, 0, -1.67]]}, {"site": "O2", "mean": -1.59, "tensor": [[-1.56, 0, -0.8], [0, -0.88, 0], [-0.71, 0, -2.34]]}, {"site": "O3", "mean": -2.4, "tensor": [[-1.91, -1.4, -0.94], [-1.25, -3.48, -1.48], [-0.56, -1.03, -1.82]]}]}, "ground_state": {"method": "r²SCAN", "program": "dft", "energy_above_hull_meV_per_atom": 30, "magnetic_order": "none"}, "notes_on_the_results": {"notes": ["The structure's stability wasn't tested in HSE06. In r²SCAN a vibration at Γ is imaginary, at 42i cm⁻¹."]}, "run_times": {"this_property": ["HSE06 single point (12 atoms, 24 k-points): 11 s on 16 vCPUs (Intel Xeon).", "HSE06 DFPT permittivity and Born charges with their ground state (12 atoms, 24 k-points): 6.5 min on 16 vCPUs (Intel Xeon).", "Together these used 1.8 vCPU-hours."]}}